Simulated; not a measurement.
{"formula": "Rb3MoH7", "space_group": "Fmm2", "property": "electric field gradients and quadrupole couplings", "method": {"name": "r²SCAN", "program": "dft", "known_error": "In our tests on 74 crystals, none a known magnet or with a U, 83 quadrupole couplings lay typically 10% from the measured ones, but small ones can be far off, and in four salts with nearly degenerate d orbitals Fe's Mössbauer splittings were mostly 1.6 to 3 times too large."}, "notes": ["The gradients are for atoms at rest. Vzz is the tensor's principal value of largest size. A coupling is the size of eQVzz/h, for the isotope's tabulated quadrupole moment Q (Stone, IAEA, INDC(NDS)-0833, 2021). A site's number counts its element's sites in the structure's order.", "The gradients are those of the magnetic state, whose order, uneven filling of the orbitals or slight distortion can give a site a gradient or an asymmetry that the structure's symmetry forbids. Where it makes a site's atoms differ, the largest is given. An NQR line leaves out the hyperfine field of that order, which would split it.", "Our tests had no ²H.", "The remaining notes are on the crystal's structure and ground state.", "r²SCAN can choose the wrong magnetic order, or give one to a crystal that really has none."], "caution": "The crystal's structure or ground state is in some doubt; see the notes after the results.", "values": {"sites": {"Rb1": {"Vzz_1e21_V_per_m2": -1.54, "asymmetry": 0.71, "Vzz_axis": "along c (towards a neighbouring H)", "isotope": "87Rb", "quadrupole_coupling_size_MHz": 4.99, "highest_NQR_line_MHz": 2.69}, "Rb2": {"Vzz_1e21_V_per_m2": -3.66, "asymmetry": 0.17, "Vzz_axis": "at 22° to the line to its nearest atom, an H", "isotope": "87Rb", "quadrupole_coupling_size_MHz": 11.8, "highest_NQR_line_MHz": 5.94}, "Mo": {"Vzz_1e21_V_per_m2": 8.15, "asymmetry": 0.09, "isotope": "95Mo", "quadrupole_coupling_size_MHz": 4.34, "highest_NQR_line_MHz": 1.3}, "H1": {"Vzz_1e21_V_per_m2": 0.86, "asymmetry": 0.08, "isotope": "2H", "quadrupole_coupling_size_MHz": 0.059, "highest_NQR_line_MHz": 0.046}, "H2": {"Vzz_1e21_V_per_m2": 0.72, "asymmetry": 0.01, "isotope": "2H", "quadrupole_coupling_size_MHz": 0.05, "highest_NQR_line_MHz": 0.038}, "H3": {"Vzz_1e21_V_per_m2": 0.9, "asymmetry": 0.2, "isotope": "2H", "quadrupole_coupling_size_MHz": 0.062, "highest_NQR_line_MHz": 0.05}, "H4": {"Vzz_1e21_V_per_m2": 0.87, "asymmetry": 0.12, "isotope": "2H", "quadrupole_coupling_size_MHz": 0.06, "highest_NQR_line_MHz": 0.047}}}, "structure": {"cell": {"a": 8.992, "b": 9.353, "c": 8.77}, "sites": [["Rb", "4a", 0, 0, 0], ["Rb", "8b", 0.25, 0.25, 0.2337], ["Mo", "4a", 0, 0, 0.4784], ["H", "4a", 0, 0, 0.6855], ["H", "8c", 0, 0.2003, 0.4772], ["H", "8d", 0.1119, 0, 0.3123], ["H", "8d", 0.1925, 0, 0.5351]], "relaxed_in": "r²SCAN", "starting_structure": "a calculated one from the Alexandria database"}, "ground_state": {"method": "r²SCAN", "program": "dft", "energy_above_hull_meV_per_atom": 33, "magnetic_order": "antiferromagnetic"}, "notes_on_the_results": {"notes": ["The remaining notes are on the crystal's structure and ground state.", "Without a U, the gap in r²SCAN of a compound with moments on an open d shell can be several times too narrow."]}, "run_times": {"this_property": ["r²SCAN single point with electric field gradients (22 atoms, 108 k-points, spin-polarised): 29 s on 16 vCPUs (Intel Xeon)."]}}